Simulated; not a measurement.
{"formula": "EuZn2P2", "space_group": "P-3m1", "property": "relaxed structure and ground state", "method": {"name": "BLYP", "program": "dft", "in_general": "The crystal is relaxed with density functional theory in a plane-wave PAW code, using BLYP, a GGA functional, with spin. DFT starts from a learned potential's guess (PET-MAD or PET-OMat) where that lies near the starting structure, and from the starting structure too where the guess goes far. A few collinear magnetic orders are tried wherever a moment survives, and the relaxation keeps the starting symmetry unless such an order lowers it. All this is at 0 K, for perfectly ordered crystals, without zero-point energy, spin–orbit coupling, a Hubbard U or long-range dispersion forces."}, "notes": ["Eu's 4f electrons are in the valence. Functionals often place such levels poorly, and we haven't tested BLYP on them."], "caution": "Some of these results are doubtful; see the notes after them.", "values": {"volume_Å3_per_atom": 21.31, "density_g_per_cm3": 5.37, "formation_energy_eV_per_atom": -0.747, "band_gap_eV": 0.0, "magnetic_order": "ferromagnetic", "net_spin_moment_μB_per_formula_unit": 6.99, "largest_atomic_spin_moment_μB": 6.78}, "structure": {"cell": {"a": 4.181, "c": 7.038}, "sites": [["Eu", "1a", 0, 0, 0], ["Zn", "2d", "1/3", "2/3", 0.3639], ["P", "2d", "1/3", "2/3", 0.732]], "relaxed_in": "BLYP", "starting_structure": "a calculated one from the Materials Project", "before_relaxation": {"space_group": "P-3m1", "cell": {"a": 4.064, "c": 6.911}, "sites": [["Eu", "1a", 0, 0, 0], ["Zn", "2d", "1/3", "2/3", 0.3659], ["P", "2d", "1/3", "2/3", 0.7298]]}}, "notes_on_the_results": {"notes": ["Relaxed EuZn₂P₂: space group P-3m1, 5 atoms in the primitive cell, 21.31 Å³ per atom, 5.37 g/cm³", "Neighbours: Eu has 6 P at 3.06 Å and 6 Zn at 3.52 Å [EuP₆ octahedron, angles 86 to 94°]. Zn has 4 P (3 at 2.51 and 1 at 2.59 Å), 3 Zn at 3.08 Å and 3 Eu at 3.52 Å [ZnP₄ tetrahedron, angles 106 to 113°]. P has 4 Zn (3 at 2.51 and 1 at 2.59 Å) and 3 Eu at 3.06 Å.", "Formation energy: −0.747 eV per atom, from bcc Eu (space group Im-3m, antiferromagnetic in BLYP), hcp Zn (space group P6_3/mmc) and black P (space group Cmce; measured enthalpies usually start from red P or else from white P, which lies higher).", "Magnetism: undecided, since the lowest states are too close to rank with confidence. One has opposed spins and no net moment, and the results here are for another, which is ferromagnetic, with a net moment of 6.99 μB per formula unit (μ₀M = 0.764 T). The moments within atomic spheres, whose radii are about 0.4 of each atom's shortest bond and so grow with it, are Eu 6.78 μB.", "This is the lowest state found from seven collinear starts. On the structure relaxed from parallel spins, rougher runs with fewer k-points give the states these energies in meV per Eu, by the share of Eu–Eu pairs that are opposed: parallel, 0; none at 4.18 Å, all at 7.04 Å and none at 7.24 Å, +2.3; 2/3 at 4.18 Å, all at 7.04 Å and 2/3 at 7.24 Å, +12.3; 2/3 at 4.18 Å, half at 7.04 Å and 2/3 at 7.24 Å, +12.4. With the full k-points, and relaxed only where that promised a gain, the best other state lies 2.1 meV per Eu higher. The list leaves out further states, from +13.0 up.", "Band gap (BLYP): none, as the valence and conduction bands overlap, by at least 0.38 eV. The density of states at the Fermi level, averaged over about 0.1 eV, is 0.17 per eV per atom. Its spin polarisation is 85%, in favour of the majority spin. It isn't a half-metal: the minority spin has a gap of 0.62 eV, but the Fermi level lies 0.28 eV above it."]}, "run_times": {"this_calculation": ["BLYP single point, 9 runs (spin-polarised): from 5 s (5 atoms, 144 k-points) to 13 s (10 atoms, 588 k-points) on 4 vCPUs, summing to 74 s.", "BLYP single point, 5 runs (spin-polarised, light settings): from 7 s (10 atoms, 288 k-points) to 17 s (20 atoms, 144 k-points) on 16 vCPUs, summing to 57 s.", "BLYP relaxation (5 atoms, 450 k-points, spin-polarised, 6 steps): 12 s on 4 vCPUs (AMD EPYC).", "BLYP single point with band energies, 2 runs (5 atoms, 1,176 k-points, spin-polarised): 6 s (bands at 231 k-points) and 28 s (bands at 823 k-points) on 16 vCPUs (AMD EPYC).", "BLYP single point with band energies (5 atoms, 1,176 k-points, bands at 3 k-points, spin-polarised): 11 s on 4 vCPUs (AMD EPYC).", "Together these used 31 vCPU-minutes."]}}